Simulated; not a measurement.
{"formula": "Sn2P2O7", "space_group": "P2_1/c", "property": "Raman spectrum", "method": {"name": "harmonic modes at Γ, from force constants, Born charges and Raman tensors by perturbation theory in r²SCAN, with Placzek's formula for a powder's areas at 532 nm and 300 K, off resonance", "program": "The DFT code, with our own scripts for the modes, their symmetries and their areas", "known_error": "In our tests on 40 insulators, half of 110 measured Raman lines were met within 1.4%, and nine in ten within 7%; none of those crystals had an imaginary mode at Γ."}, "notes": ["Strongest means of largest area. Widths aren't calculated, and a narrow line may stand taller.", "Only a few kinds of bond are examined in naming a mode's motion, so it may also stretch others.", "The values leave out spin–orbit coupling.", "The remaining notes are on the crystal's structure and ground state.", "The gap in r²SCAN is typically 20 to 30% too narrow, by our tests."], "caution": "Some of these results are doubtful; see the notes after them.", "structure": {"cell": {"a": 5.227, "b": 9.661, "c": 7.443, "beta": 115.21}, "sites": [["Sn", "4e", 0.3535, 0.1178, 0.6408], ["P", "4e", 0.116, 0.6079, 0.3917], ["O", "2a", 0, 0, 0], ["O", "4e", 0.0846, 0.2302, 0.171], ["O", "4e", 0.1033, 0.5367, 0.2047], ["O", "4e", 0.4147, 0.6454, 0.5359]], "relaxed_in": "r²SCAN", "starting_structure": "a calculated one from the Materials Project"}, "values": {"lines_allowed_by_symmetry": 30, "strongest_line_cm-1": null, "strongest_line_percent_of_area": null, "strongest_line_efficiency_1e-9_per_cm_per_sr": null, "total_efficiency_1e-9_per_cm_per_sr": null, "lines": [{"frequency_cm-1": 67, "symmetry": "Ag", "area_percent_of_strongest": null, "kinetic_energy_and_motion": "Sn 76%, O 18%"}, {"frequency_cm-1": 77, "symmetry": "Ag", "area_percent_of_strongest": null, "kinetic_energy_and_motion": "Sn 80%"}, {"frequency_cm-1": 87, "symmetry": "Bg", "area_percent_of_strongest": null, "kinetic_energy_and_motion": "Sn 71%, O 25%"}, {"frequency_cm-1": 93, "symmetry": "Bg", "area_percent_of_strongest": null, "kinetic_energy_and_motion": "Sn 80%, O 17%"}, {"frequency_cm-1": 112, "symmetry": "Ag", "area_percent_of_strongest": null, "kinetic_energy_and_motion": "Sn 52%, O 45%"}, {"frequency_cm-1": 113, "symmetry": "Bg", "area_percent_of_strongest": null, "kinetic_energy_and_motion": "Sn 57%, O 39%"}, {"frequency_cm-1": 154, "symmetry": "Bg", "area_percent_of_strongest": null, "kinetic_energy_and_motion": "O 60%, Sn 35%; turns P₂O₇ groups"}, {"frequency_cm-1": 159, "symmetry": "Ag", "area_percent_of_strongest": null, "kinetic_energy_and_motion": "O 56%, Sn 37%; turns P₂O₇ groups"}, {"frequency_cm-1": 182, "symmetry": "Bg", "area_percent_of_strongest": null, "kinetic_energy_and_motion": "O 56%, Sn 33%; turns P₂O₇ groups"}, {"frequency_cm-1": 186, "symmetry": "Ag", "area_percent_of_strongest": null, "kinetic_energy_and_motion": "O 61%, Sn 30%; turns P₂O₇ groups"}, {"frequency_cm-1": 259, "symmetry": "Ag", "area_percent_of_strongest": null, "kinetic_energy_and_motion": "O 78%, Sn 17%; turns P₂O₇ groups"}, {"frequency_cm-1": 277, "symmetry": "Bg", "area_percent_of_strongest": null, "kinetic_energy_and_motion": "O 90%; bends P₂O₇ groups"}, {"frequency_cm-1": 299, "symmetry": "Ag", "area_percent_of_strongest": null, "kinetic_energy_and_motion": "O 84%, P 15%; bends P₂O₇ groups"}, {"frequency_cm-1": 314, "symmetry": "Bg", "area_percent_of_strongest": null, "kinetic_energy_and_motion": "O 85%; bends P₂O₇ groups"}, {"frequency_cm-1": 315, "symmetry": "Ag", "area_percent_of_strongest": null, "kinetic_energy_and_motion": "O 91%; bends P₂O₇ groups"}, {"frequency_cm-1": 322, "symmetry": "Bg", "area_percent_of_strongest": null, "kinetic_energy_and_motion": "O 73%, P 21%"}, {"frequency_cm-1": 355, "symmetry": "Ag", "area_percent_of_strongest": null, "kinetic_energy_and_motion": "O 84%; bends P₂O₇ groups"}, {"frequency_cm-1": 376, "symmetry": "Bg", "area_percent_of_strongest": null, "kinetic_energy_and_motion": "O 86%; bends P₂O₇ groups"}, {"frequency_cm-1": 502, "symmetry": "Ag", "area_percent_of_strongest": null, "kinetic_energy_and_motion": "O 63%, P 36%; bends P₂O₇ groups"}, {"frequency_cm-1": 506, "symmetry": "Bg", "area_percent_of_strongest": null, "kinetic_energy_and_motion": "O 66%, P 33%; bends P₂O₇ groups"}, {"frequency_cm-1": 551, "symmetry": "Ag", "area_percent_of_strongest": null, "kinetic_energy_and_motion": "O 74%, P 25%; bends P₂O₇ groups"}, {"frequency_cm-1": 555, "symmetry": "Bg", "area_percent_of_strongest": null, "kinetic_energy_and_motion": "O 72%, P 26%; bends P₂O₇ groups"}, {"frequency_cm-1": 694, "symmetry": "Ag", "area_percent_of_strongest": null, "kinetic_energy_and_motion": "P 68%, O 31%; stretches P–O symmetrically"}, {"frequency_cm-1": 697, "symmetry": "Bg", "area_percent_of_strongest": null, "kinetic_energy_and_motion": "P 67%, O 33%; stretches P–O symmetrically"}, {"frequency_cm-1": 1040, "symmetry": "Ag", "area_percent_of_strongest": null, "kinetic_energy_and_motion": "O 65%, P 35%; stretches P–O"}, {"frequency_cm-1": 1051, "symmetry": "Bg", "area_percent_of_strongest": null, "kinetic_energy_and_motion": "O 80%, P 19%; stretches P–O symmetrically"}, {"frequency_cm-1": 1066, "symmetry": "Ag", "area_percent_of_strongest": null, "kinetic_energy_and_motion": "O 73%, P 27%; stretches P–O"}, {"frequency_cm-1": 1079, "symmetry": "Bg", "area_percent_of_strongest": null, "kinetic_energy_and_motion": "O 57%, P 43%; stretches P–O antisymmetrically"}, {"frequency_cm-1": 1102, "symmetry": "Ag", "area_percent_of_strongest": null, "kinetic_energy_and_motion": "O 60%, P 39%; stretches P–O antisymmetrically"}, {"frequency_cm-1": 1163, "symmetry": "Bg", "area_percent_of_strongest": null, "kinetic_energy_and_motion": "O 62%, P 38%; stretches P–O antisymmetrically"}], "optical_modes_by_where_symmetry_allows_them": {"Raman": "15Ag + 15Bg", "infrared": "17Au + 16Bu"}, "mean_electronic_permittivity": 3.37}, "ground_state": {"method": "r²SCAN", "program": "dft", "energy_above_hull_meV_per_atom": 16, "magnetic_order": "none"}, "notes_on_the_results": {"notes": ["By the unsettled areas, the line of largest area, at 186 cm⁻¹ and of symmetry Ag, has an efficiency of 127 × 10⁻⁹ per cm and steradian, and 19% of the area of all the lines. Together, they have 685 × 10⁻⁹ per cm and steradian.", "The line at 112 cm⁻¹ is 80% as strong as the strongest, so a small error could make them change places.", "No strongest line or area counts as a value, since the structure is unstable as calculated.", "In the vibration at 186 cm⁻¹, with the largest move of an atom taken as 0.1 Å, the first-order changes of length include +0.01 to +0.07 Å for Sn–O (2.11 to 2.20 Å long, and changing most at 2.20).", "For the three strongest lines by the unsettled areas, the sites with at least 15% of the kinetic energy are: O3 (32%), Sn (30%) and O4 (26%) in the Ag line at 186 cm⁻¹; Sn (52%) and O4 (25%) in the Ag line at 112 cm⁻¹; O3 (48%), O2 (32%) and P (15%) in the Ag line at 299 cm⁻¹. An element's sites are numbered in the structure's order.", "An imaginary frequency means that in r²SCAN the crystal would distort along that vibration. Moving the atoms along the vibration at 88i cm⁻¹ would lower the space group to Pc.", "An imaginary mode, Bu at 88i cm⁻¹, isn't Raman-active, and so isn't among the lines.", "Its harmonic spectrum, by frozen waves, has a mode of 88i cm⁻¹ at Γ, so the crystal may distort at 0 K, and all of this is for the undistorted structure.", "The remaining notes are on the crystal's structure and ground state.", "The crystal lies 16 meV per atom above another structure of this formula, a measured one (COD 4000542) in space group P-1."]}, "run_times": {"this_property": ["r²SCAN DFPT Γ-point phonons, permittivity and Born charges with their ground state (22 atoms, 36 k-points, further k-points of its own for the field's response): 56 s on 16 vCPUs (AMD EPYC).", "r²SCAN DFPT Raman tensors and χ⁽²⁾ with their ground state (22 atoms, 18 k-points, 36-point k-mesh for the density and further k-points of its own for the field's response): 1.8 min on 16 vCPUs (Intel Xeon).", "Together these used 44 vCPU-minutes."]}}